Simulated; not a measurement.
{"formula": "SrYCr2O8", "space_group": "F222", "property": "magnetocrystalline anisotropy and orbital moments", "method": {"name": "r²SCAN with spin–orbit coupling, by second variation with a local stand-in for r²SCAN's exchange–correlation kernel in the spins' response", "program": "dft", "known_error": "On insulators with first-row d³ or high-spin d⁵ ions in our tests, it missed the measured anisotropy by up to 0.35 meV per magnetic atom."}, "notes": ["These values belong to the calculated collinear order, which may well not be the real one, and another order would have others.", "The finest k-mesh has 1,728 points, with 100 empty bands and a smearing of 0.1 eV.", "An element's sites are numbered as they come in the structure.", "The remaining notes are on the crystal's structure and ground state.", "r²SCAN+U can choose the wrong magnetic order, or give one to a crystal that really has none.", "With a U, an order of the d orbitals can distort a crystal far more than it really does."], "caution": "Some of these results are doubtful; see the notes after them.", "values": {"anisotropy_constant_MJ_per_m3": null}, "structure": {"cell": {"a": 6.352, "b": 10.223, "c": 10.354}, "sites": [["Sr", "4a", 0, 0, 0], ["Y", "4c", 0.25, 0.25, 0.25], ["Cr", "4b", 0, 0, 0.5], ["Cr", "4d", 0.25, 0.25, 0.75], ["O", "16k", 0.0855, 0.1632, 0.8364], ["O", "16k", 0.158, 0.0928, 0.404]], "relaxed_in": "r²SCAN+U (U = 1 eV on Cr)", "starting_structure": "a calculated one from the Alexandria database"}, "ground_state": {"method": "r²SCAN+U", "program": "dft", "energy_above_hull_meV_per_atom": 54, "magnetic_order": "ferromagnetic", "kind_of_order_is_decided_in_this_method": false}, "notes_on_the_results": {"notes": ["None of the figures below is given as a value, since r²SCAN loses the gap that the crystal has in its ground state.", "Spin–orbit coupling is added to the collinear state by second variation. In r²SCAN the spin moments within atomic spheres are Cr1 0.68, Cr2 0.13 μB. This calculation leaves out the U, so its moments and gap differ from the ground state's. The net spin moment gives μ₀M = 0.07 T.", "The easiest direction comes out as b. Spins along a cost 0.0021 meV per magnetic atom more, and along c, the hardest, 0.0414. The barrier between the first two is K = 0.0020 MJ/m³, to within about 0.0014 from the k-points and their smearing.", "Orbital moments within atomic spheres, in second variation, with the spins along b and then along a, and positive where parallel to the atom's spin: Cr1 −0.009 and −0.009; Cr2 −0.001 and −0.004 μB.", "The remaining notes are on the crystal's structure and ground state.", "The crystal's structure is within 0.1 Å of space group I-4m2.", "The crystal's relaxation began in space group I-4m2 with 12 atoms in the primitive cell, and didn't keep that symmetry.", "The magnetic order is undecided, since the lowest states are too close to rank with confidence.", "In our tests on oxides of tetravalent or pentavalent Cr, so narrow a gap in r²SCAN with a U was typically a quarter of HSE06's. So it may be several times too narrow, though the only one that we could set against measurement was too wide."]}, "run_times": {"this_property": ["r²SCAN single point with force-theorem magnetic anisotropy (12 atoms, 105 k-points, spin-polarised): 97 s on 4 vCPUs (AMD EPYC).", "r²SCAN single point with force-theorem magnetic anisotropy, 2 runs (12 atoms, 6×6×6 k-mesh, spin-polarised): 45 s and 2.5 min (12×12×12 k-mesh for the non-self-consistent bands) on 16 vCPUs (AMD EPYC).", "pymatgen, Ewald sums of magnetic dipoles: 1 s on 4 vCPUs (Intel Xeon).", "Together these used 59 vCPU-minutes."]}}